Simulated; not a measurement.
{"formula": "Y4Al2O9", "space_group": "P2_1/c", "property": "point defect", "of": {"defect": "Al vacancy", "site": ["Al", "4e", 0.217, 0.1798, 0.6277]}, "method": {"name": "HSE06 supercell at one k-point, with the atoms held where r²SCAN left them after a search in PBEsol, and corrected for its size", "program": "VASP 6.6.1, with our DFT code for the band gap and the permittivities, and pydefect 0.10.1 for the correction", "known_error": "This sort of defect wasn't checked systematically, but donors' levels deeper than 0.1 eV were 0.3 eV from measured ones on average, and anion vacancies' 0.5 eV."}, "notes": ["At a charge of −1 or above, the vacancy's holes can bond the anions around it in many ways. So further starting structures brought those anions together, or moved one towards the empty site. The most promising new structures, if any, were also relaxed in r²SCAN, and count where it finds them clearly lower. A still lower one isn't ruled out.", "Only the nearest neighbours are listed, so longer bonds may be left out.", "The remaining notes are on the crystal's structure and ground state.", "The gap in r²SCAN is typically 20 to 30% too narrow, by our tests."], "caution": "Some of these results are doubtful; see the notes after them.", "structure": {"cell": {"a": 7.373, "b": 10.47, "c": 11.136, "beta": 108.53}, "sites": [["Y", "4e", 0.0232, 0.0956, 0.3064], ["Y", "4e", 0.1624, 0.621, 0.5845], ["Y", "4e", 0.3394, 0.1272, 0.9382], ["Y", "4e", 0.476, 0.6098, 0.2146], ["Al", "4e", 0.217, 0.1798, 0.6277], ["Al", "4e", 0.3459, 0.6777, 0.886], ["O", "4e", 0.0738, 0.2349, 0.4807], ["O", "4e", 0.0777, 0.506, 0.3932], ["O", "4e", 0.2115, 0.0171, 0.653], ["O", "4e", 0.2107, 0.7366, 0.2526], ["O", "4e", 0.2309, 0.2387, 0.2687], ["O", "4e", 0.304, 0.5185, 0.8389], ["O", "4e", 0.3628, 0.731, 0.0378], ["O", "4e", 0.4334, 0.2391, 0.6163], ["O", "4e", 0.436, 0.5074, 0.608]], "relaxed_in": "r²SCAN", "starting_structure": "a measured one from the Crystallography Open Database"}, "values": {"host_band_gap_eV": 6.04, "stable_charges": [3, 1, 0, -3], "further_charges_may_be_stable": true, "transition_levels": [{"charges": "+3/+1", "above_valence_band_eV": 1.2, "below_conduction_band_eV": 4.83}, {"charges": "+1/0", "above_valence_band_eV": 2.02, "below_conduction_band_eV": 4.02}, {"charges": "0/-3", "above_valence_band_eV": 2.51, "below_conduction_band_eV": 3.52}]}, "ground_state": {"method": "r²SCAN", "program": "our DFT code", "energy_above_hull_meV_per_atom": 20, "magnetic_order": "none"}, "notes_on_the_results": {"notes": ["Charges from +3 to −3 were calculated, in a supercell of 120 atoms whose images lie 11.2 Å apart. There, at one mean-value k-point, away from Γ, VASP relaxed 59 defect structures with PBEsol, and then, with r²SCAN, the best at each charge that the defect held. A relaxation stops, often at its first step in the second functional, once it is predicted to gain under 4 meV more in the first or 8 meV in the second, and that gain is counted. One that runs out of steps may have up to 50 meV left. The size correction (after Kumagai and Oba) uses a static permittivity of 11.9 to 15.7 by axis. Of two sites it is on the one that is lowest at a charge of −3, by 0.05 eV in PBEsol. Its other charges were started only there, and on another site its levels may differ.", "VASP then ran HSE06 on seven of the defect's structures and on the perfect cell, with the atoms held. Those are the states that were stable in r²SCAN or might become so, and the hybrid hasn't tested any other charge. The valence-band top is the perfect cell's highest level, moved by r²SCAN's step from its k-point to the true top, and the gap of 6.0 eV is HSE06's by our DFT code.", "As the Fermi level rises through the gap, the defect's charge goes from +3 to +1, then 0, then −3. (+3/+1) lies 1.20 eV above the valence-band top and 4.83 eV below the conduction-band bottom. It takes more than one electron at once (negative U), and there the charge +2 lies 0.11 eV higher. (+1/0) lies 2.02 eV above the valence-band top and 4.02 eV below the conduction-band bottom. (0/−3) lies 2.51 eV above the valence-band top and 3.52 eV below the conduction-band bottom. It takes more than one electron at once (negative U), and there the charge −1 lies 0.04 eV higher and −2 lies 0.22 eV higher.", "Counting from the valence-band top, the study from r²SCAN's energies, in the same gap, has (+3/+2) at 1.15 eV; (+2/+1) at 1.36 eV; (+1/0) at 1.97 eV; (0/−3) at 2.47 eV.", "At a charge of −3, its 4 nearest O (at first 1.73 to 1.76 Å away) move by 0.2 to 0.5 Å outwards. At a charge of 0, with one unpaired electron and 90% of the atoms' spin on two O, one O atom nearby moves 1.7 Å, and then has 1 O at 1.34 Å. At a charge of +1, one O atom nearby moves 1.6 Å, and then has 2 O at 1.41 to 1.49 Å. At a charge of +3, one O atom nearby moves 1.8 Å, into the empty site, and then has 1 O at 1.38 Å, while one other O atom moves 1.7 Å, and 4 atoms have between them formed 2 O–O bonds of 1.39 Å.", "At a charge of +3, HSE06 leaves a force of 1.5 eV/Å, net of any in the perfect cell, on an atom, so that state might gain up to some tenths of an eV by relaxing.", "HSE06 often makes so wide a gap too narrow, by a few tenths of an eV or, in the widest, by over 2 eV, so levels may lie further from one edge or both than is given, and one just inside the true gap may be missed."]}, "run_times": {"this_property": ["Our DFT code, r²SCAN single point (60 atoms, 12 k-points): 19 s on 4 vCPUs (AMD EPYC 9R45).", "Our DFT code, HSE06 single point with band energies (60 atoms, 6 k-points, bands at 1 k-point): 3.1 min on 32 vCPUs (AMD EPYC).", "Our DFT code, r²SCAN single point with band energies (60 atoms, 24 k-points, bands at 4 k-points): 19 s on 16 vCPUs (AMD EPYC).", "Our DFT code, r²SCAN DFPT Γ-point phonons, permittivity and Born charges with their ground state (60 atoms, 12 k-points, further k-points of its own for the field's response): 4.7 min on 16 vCPUs (AMD EPYC).", "pydefect, finite-size charge corrections, 72 runs: 2 to 4 s each on 4 vCPUs, summing to 3.2 min.", "Its runs, timed or not, include those on the perfect crystal, and the semilocal search for the defect's structures."]}}